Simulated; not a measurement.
{"material": "amorphous Ge₂₁Te₅₀Se₂₉", "nominal_atomic_percent": {"Ge": 21.0, "Se": 29.0, "Te": 50.0}, "how_its_cells_were_made": "A learned potential (a NEP) cooled 6 melts of about 100 atoms (starting temperature 1200 K) at 0.7 K/ps, under 0.3 GPa, and another, PET-MAD, annealed them. VASP, in r²SCAN+rVV10 without spin, then relaxed each glass's atoms and volume at 0 K. The melts were cooled under a load, which was chosen to bring six trial glasses near their measured densities. So fast a quench leaves more disorder than a real glass has, and the composition may really crystallise or unmix.", "cell": "Number 3 of 6. One cell's values scatter about the glass's.", "atoms_in_the_cell": {"Ge": 21, "Se": 29, "Te": 50}, "structure": {"method": "A learned potential's quench, last relaxed in r²SCAN+rVV10 by our DFT code.", "cubic_cell_side_angstrom": 15.175, "positions_angstrom": {"Ge": [[4.76, 9.22, 12.3], [7.51, 10.23, 6.03], [14.35, 4.1, 4.69], [5.3, 1.04, 0.8], [11.49, 13.28, 7.21], [3.13, 9.67, 0.94], [6.17, 3.33, 14.22], [5.58, 8.64, 3.36], [11.35, 10.34, 12.62], [12.52, 12.24, 3.58], [14.88, 13.2, 5.17], [14.98, 3.99, 14.73], [6.63, 12.33, 12.46], [1.18, 7.26, 13.81], [12.77, 1.1, 14.49], [11.86, 12.96, 15.17], [3.06, 7.0, 10.61], [2.67, 4.1, 12.73], [3.96, 13.05, 14.86], [8.85, 6.23, 2.95], [8.4, 12.64, 9.08]], "Se": [[4.82, 8.74, 14.8], [7.74, 5.08, 13.84], [0.88, 2.57, 13.13], [14.55, 11.07, 4.11], [14.31, 6.03, 13.71], [5.0, 3.4, 1.1], [2.93, 5.77, 14.45], [1.63, 8.47, 11.82], [11.44, 11.36, 1.67], [5.49, 14.88, 2.69], [4.64, 12.79, 11.26], [12.28, 8.73, 14.14], [11.07, 15.12, 0.53], [8.02, 13.77, 11.18], [10.68, 11.94, 9.02], [7.21, 1.22, 14.5], [5.75, 8.63, 5.73], [12.8, 3.28, 0.27], [6.36, 12.93, 14.74], [3.19, 11.95, 1.64], [4.74, 3.05, 12.3], [10.41, 12.36, 13.42], [14.74, 15.14, 0.0], [5.21, 6.86, 11.55], [1.96, 4.89, 10.61], [10.07, 8.05, 1.98], [3.22, 8.54, 3.03], [14.15, 12.99, 14.45], [13.38, 14.45, 3.79]], "Te": [[12.98, 2.86, 6.61], [13.24, 7.98, 4.28], [12.42, 8.82, 9.56], [14.17, 7.1, 6.7], [14.03, 12.83, 7.65], [1.06, 1.43, 7.87], [5.18, 5.35, 5.26], [9.26, 3.86, 1.9], [12.72, 6.19, 10.53], [3.15, 0.29, 14.75], [6.8, 12.2, 4.43], [8.49, 3.11, 6.16], [13.53, 10.71, 11.22], [12.49, 1.88, 12.02], [2.02, 14.29, 4.87], [12.68, 5.49, 3.23], [2.43, 0.67, 10.05], [13.26, 14.95, 10.37], [1.06, 5.55, 5.71], [0.14, 2.24, 3.15], [8.59, 3.1, 10.35], [7.28, 1.29, 4.24], [10.42, 7.14, 14.75], [2.88, 11.84, 12.84], [10.4, 12.32, 5.05], [2.22, 12.22, 8.58], [3.2, 8.09, 8.23], [3.45, 3.36, 4.5], [0.66, 9.18, 0.27], [6.33, 6.41, 2.24], [1.01, 9.78, 8.0], [11.03, 5.84, 8.37], [0.49, 14.23, 11.38], [9.55, 9.29, 11.05], [10.29, 2.46, 4.05], [1.42, 4.11, 1.58], [9.06, 6.44, 5.53], [4.38, 4.83, 7.89], [9.57, 3.53, 12.9], [8.51, 5.69, 9.5], [10.44, 0.54, 7.35], [6.97, 10.53, 2.3], [8.02, 14.39, 7.21], [6.67, 10.79, 8.5], [7.52, 9.87, 12.93], [5.84, 2.49, 8.06], [4.82, 1.22, 5.71], [3.65, 12.49, 6.25], [9.87, 9.12, 5.45], [14.55, 3.55, 8.73]]}}, "density": {"method": "The volume that VASP's r²SCAN+rVV10 gave after the learned potential's quench.", "known_error": "It was about 4% under the measured density in 32 chalcogenide glasses and films.", "g_per_cm3": 4.84}, "thermal_conductivity": {"method": "Calculated by the harmonic theory of Allen and Feldman, in r²SCAN+rVV10 without spin, by our plane-wave PAW DFT code. That relaxed the cell's atoms again at its volume, to 0.003 eV/Å, and found its force constants by perturbation theory, at 300 eV and Γ. They were interpolated to 4×4×4 wavevectors, with the long-ranged forces of the Born charges. A mode's diffusivity sums its couplings to the others by the heat flux, and we gave that sum's delta function a Gaussian's standard deviation of 0.3 meV, which is four spacings of the lower half of the modes. The modes have Bose–Einstein statistics, and the structure is frozen at every temperature. Anharmonicity, the long free paths of sound waves, any electrons' heat and a film's interfaces are left out.", "known_error": "It usually reads low, and it failed its check on changes. For about 35 chalcogenide glasses and films at room temperature, it gave a median of about 0.75 of the measured value, and 0.6 to 1.15 for eight in ten. Most bulk selenides read about 0.7, as did Ge₂Sb₂Te₅, the best-measured film, while one laboratory's films and two Te-rich glasses mostly read high. It followed the changes among bulk Ge–Ga–Se glasses, but among like tellurides it did worse than assuming none. Other temperatures are unchecked, and many such glasses soften or crystallise below 600 K.", "at_300_k_w_per_m_k": 0.111, "along_x_y_and_z_at_300_k_w_per_m_k": [0.102, 0.119, 0.113], "by_temperature_w_per_m_k": {"100 K": 0.104, "150 K": 0.108, "200 K": 0.11, "250 K": 0.111, "300 K": 0.111, "400 K": 0.112, "500 K": 0.112, "600 K": 0.112}}, "dielectric_response": {"method": "Perturbation theory in r²SCAN+rVV10 by our DFT code, on one shifted k-point, with the ions' part from the harmonic modes at Γ. One soft mode can dominate that part in a cell.", "known_error": "These weren't checked against measurements, and defect levels in a quenched cell's gap can inflate them. In 99 chalcogenide cells the electronic constant was a median 6% above that of a method in VASP, and the static one 9%. In this cell, the program warned that the k-points may be too few for this response.", "electronic_dielectric_constant": 9.92, "static_dielectric_constant": 14.2, "mean_born_charges_e": {"Ge": 2.34, "Se": -1.43, "Te": -0.15}}, "run_times": ["r²SCAN+rVV10 relaxation, perturbation theory with a field and Allen–Feldman sums in our DFT code (100 atoms): 3,086 s on 16 vCPUs (AMD EPYC)."]}